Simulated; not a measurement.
{"formula": "Rb2IrBr2Cl4", "space_group": "I4/mmm", "property": "magnetocrystalline anisotropy and orbital moments", "method": {"name": "r²SCAN with spin–orbit coupling, by second variation with a local stand-in for r²SCAN's exchange–correlation kernel in the spins' response", "program": "dft", "known_error": "On 20 ferromagnetic metals in our tests, given their measured structures and orders, it had the measured easy direction for 15 and the anisotropy constant within a factor of two for 10, but another order can reverse its sign."}, "notes": ["These values belong to the calculated collinear order, which may well not be the real one, and another order would have others.", "The finest k-mesh has 1,728 points, with 139 empty bands and a smearing of 0.1 eV.", "The remaining notes are on the crystal's structure and ground state.", "Without a U, r²SCAN+rVV10 can turn an insulating oxide or halide with moments into a metal.", "The magnetic orders were compared without spin–orbit coupling, which is strong on Ir, and can change which is lowest.", "r²SCAN+rVV10 can give a metal moments that are too large, or that the real one lacks, and can choose the wrong order."], "caution": "The crystal's structure or ground state is in some doubt; see the notes after the results.", "values": {"anisotropy_constant_MJ_per_m3": null}, "structure": {"cell": {"a": 7.179, "c": 9.563}, "sites": [["Rb", "4d", 0, 0.5, 0.25], ["Ir", "2a", 0, 0, 0], ["Br", "4e", 0, 0, 0.2571], ["Cl", "8h", 0.2304, 0.2304, 0]], "relaxed_in": "r²SCAN+rVV10", "starting_structure": "a calculated one, made by putting other elements into a structure from the Materials Project or the Crystallography Open Database and relaxing it with the learned potential PET-OMat"}, "ground_state": {"method": "r²SCAN+rVV10", "program": "dft", "energy_above_hull_meV_per_atom": 3, "magnetic_order": "ferromagnetic"}, "notes_on_the_results": {"notes": ["None of the figures below is given as a value, since it is an oxide or a halide that comes out as a metal, which is often false and then spoils the anisotropy.", "Spin–orbit coupling is added to the collinear state by second variation. In r²SCAN the spin moments within atomic spheres are Ir 0.51, Br 0.07, Cl 0.03 μB.", "The easiest direction comes out as c. Spins along [1 −1 0] cost 43.73 meV per magnetic atom more, and along [110], the hardest, 43.74. The barrier between the first two is K = 28.43 MJ/m³, to within about 3.93 from the k-points and their smearing.", "Orbital moments within atomic spheres, in second variation, with the spins along c and then along [1 −1 0], and positive where parallel to the atom's spin: Ir 0.415 and 0.163; Br 0.062 and 0.008; Cl 0.001 and 0.012 μB.", "The remaining notes are on the crystal's structure and ground state.", "The crystal's relaxation began in space group Fmmm with 9 atoms in the primitive cell, and ended within 0.03 Å of the higher symmetry of space group I4/mmm.", "Spin–orbit coupling takes the ground state's density of states at the Fermi level from 0.57 to 0.31 per eV per atom. So large a change may come from a sharp peak, and is then unreliable.", "Spin–orbit coupling takes the ground state's largest spin moment from 0.51 to 0.31 μB."]}, "run_times": {"this_property": ["r²SCAN single point with force-theorem magnetic anisotropy, 2 runs (9 atoms, 6×6×6 k-mesh, spin-polarised): 48 s and 1.8 min (12×12×12 k-mesh for the non-self-consistent bands) on 16 vCPUs.", "pymatgen, Ewald sums of magnetic dipoles: 1 s on 4 vCPUs (AMD EPYC).", "Together these used 42 vCPU-minutes."]}}